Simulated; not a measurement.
{"formula": "NiFe2O4", "space_group": "Imma", "property": "the optical frequencies, with the atoms that move in each", "method": {"name": "lattice dynamics at Γ, starting from the crystal as relaxed in BLYP", "program": "our DFT code", "run_in": "BLYP", "as_run": ["Our DFT code calculated the vibrations at Γ by perturbation theory in BLYP, for the relaxed crystal, in its magnetic order."], "in_general": "The harmonic frequencies at the zone centre of the primitive cell are calculated in the ground state's own method and magnetic order, for a metal or an insulator. They leave out the longitudinal shift, anharmonicity and the rest of the zone, so they can't show that a crystal is stable. Against 15 or more crystals' measurements, r²SCAN's and HSE06's highest frequency was typically 2 or 3% off, more if soft. Our DFT code gives the force constants, or VASP the forces on displaced atoms, from which our own scripts take them. The scripts impose the crystal's symmetry and the acoustic sum rule, and find the modes.", "caveats": ["The ground state's runs didn't search the filling of the open d or f shell, so a state of lower energy, perhaps with a gap, may have been missed.", "The real crystal is a cubic inverse spinel, with Ni and Fe mixed on the octahedral sites. This is an ordered model of it, in Imma, whose a and b axes lie at 45° to the cube's."]}, "notes": ["Our DFT code calculated the vibrations at Γ by perturbation theory in BLYP, for the relaxed crystal, in its magnetic order."], "structure": {"cell": {"a": 5.959, "b": 5.993, "c": 8.386}, "sites": [["Ni", "4a", 0, 0, 0], ["Fe", "4c", 0.25, 0.25, 0.25], ["Fe", "4e", 0, 0.25, 0.6235], ["O", "8h", 0, 0.011, 0.2484], ["O", "8i", 0.241, 0.25, 0.0081]], "relaxed_in": "BLYP", "starting_structure": "a calculated one from the Materials Project"}, "values": {"lowest_optical_vibration_at_Γ_in_cm⁻¹": 97, "highest_vibration_at_Γ_without_the_longitudinal_shift_in_cm⁻¹": 574}, "notes_on_the_results": {"notes": ["Optical vibrations at Γ in cm⁻¹, each with the element that has the largest share of its kinetic energy: 97 (98% Fe), 97 (83% Fe), 117 (85% Fe), 144 (50% Ni), 149 (75% Ni), 178 (90% Ni), 179 (50% Ni), 187 (75% Fe), 189 (57% Fe), 191 (74% Fe), 194 (73% Fe), 250 (75% O), 255 (100% O), 267 (98% O), 280 (99% O), 283 (99% O), 283 (100% O), 290 (50% Fe), 296 (70% Fe), 299 (54% Fe), 316 (64% Fe), 322 (62% O), 324 (64% O), 335 (91% O), 343 (84% O), 349 (85% O), 390 (86% O), 401 (85% O), 402 (84% O), 413 (100% O), 423 (99% O), 490 (85% O), 495 (91% O), 495 (87% O), 499 (87% O), 504 (89% O), 513 (92% O), 569 (100% O), 574 (98% O).", "Each element's frequency in cm⁻¹, if one of its atoms moved in every primitive cell, all in step, with the other atoms held, as a root mean square over sites and directions: Ni 217, Fe 237 and O 390. The root mean square of all the frequencies at Γ, with the three acoustic ones as zero, is 331 cm⁻¹."]}, "run_times": {"this_calculation": ["Our DFT code, BLYP DFPT Γ-point phonons with their ground state (14 atoms, 576 k-points, spin-polarised): 99 min on 16 vCPUs (AMD EPYC)."]}}